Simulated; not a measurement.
{"formula": "C17H19N", "space_group": "P-1", "property": "electric field gradients and quadrupole couplings", "method": {"name": "r²SCAN+rVV10", "program": "dft", "known_error": "In our tests on 74 crystals, 83 quadrupole couplings of various elements lay typically 10% from the measured ones, and within 25% four times in five, though small ones can be far off."}, "notes": ["The gradients are for atoms at rest. Vzz is the tensor's principal value of largest size. A coupling is the size of eQVzz/h, for the isotope's tabulated quadrupole moment Q (Stone, IAEA, INDC(NDS)-0833, 2021). A site's number counts its element's sites in the structure's order.", "Our tests had no ²H, and no ¹⁴N in a molecule. Where water or a CH₃, NH₃ or NH₄ group turns, a measured coupling is an average, and can be far smaller.", "The remaining notes are on the crystal's structure and ground state.", "In a crystal of molecules, the gap in r²SCAN+rVV10 was typically 35 to 45% narrower than by G₀W₀ in our tests."], "caution": "Some of these results are doubtful; see the notes after them.", "structure": {"cell": {"a": 5.414, "b": 11.168, "c": 11.042, "alpha": 74.21, "beta": 88.77, "gamma": 81.12}, "sites": [["C", "2i", 0.0082, 0.0163, 0.3096], ["C", "2i", 0.0539, 0.9151, 0.2576], ["C", "2i", 0.1231, 0.7897, 0.0315], ["C", "2i", 0.1698, 0.1053, 0.2871], ["C", "2i", 0.1797, 0.6713, -0.0138], ["C", "2i", 0.1932, 0.4306, 0.3911], ["C", "2i", 0.1972, 0.5531, 0.0964], ["C", "2i", 0.202, 0.327, 0.4956], ["C", "2i", 0.2623, 0.9002, 0.1834], ["C", "2i", 0.3144, 0.7869, 0.1325], ["C", "2i", 0.3759, 0.0923, 0.2118], ["C", "2i", 0.3836, 0.5568, 0.1972], ["C", "2i", 0.3956, 0.4443, 0.3106], ["C", "2i", 0.3823, 0.7509, 0.5577], ["C", "2i", 0.3921, 0.6473, 0.6624], ["C", "2i", 0.4144, 0.2354, 0.5212], ["C", "2i", 0.422, 0.9902, 0.1607], ["H", "2i", 0.0633, 0.2046, 0.9276], ["H", "2i", 0.0704, 0.1548, 0.7245], ["H", "2i", 0.0138, 0.5458, 0.1396], ["H", "2i", 0.0375, 0.6715, 0.9174], ["H", "2i", 0.0282, 0.502, 0.3716], ["H", "2i", 0.0421, 0.3179, 0.5565], ["H", "2i", 0.1539, 0.9747, 0.6322], ["H", "2i", 0.1221, 0.8743, 0.9531], ["H", "2i", 0.1377, 0.1838, 0.3285], ["H", "2i", 0.2542, 0.4684, 0.0648], ["H", "2i", 0.2149, 0.8205, 0.536], ["H", "2i", 0.2321, 0.6367, 0.7231], ["H", "2i", 0.3584, 0.6711, 0.9373], ["H", "2i", 0.4234, 0.6728, 0.3078], ["H", "2i", 0.4236, 0.1538, 0.6021], ["H", "2i", 0.4135, 0.0212, 0.8954], ["H", "2i", 0.4292, 0.445, 0.8456], ["H", "2i", 0.5039, 0.1605, 0.1951], ["H", "2i", 0.4999, 0.7868, 0.0882], ["N", "2i", 0.3098, 0.6724, 0.2358]], "relaxed_in": "r²SCAN+rVV10", "starting_structure": "a measured one from the Crystallography Open Database"}, "values": {"sites": {"C1": {"Vzz_1e21_V_per_m2": 2.99, "asymmetry": 0.13}, "C2": {"Vzz_1e21_V_per_m2": 2.87, "asymmetry": 0.12}, "C3": {"Vzz_1e21_V_per_m2": -0.56, "asymmetry": 0.71}, "C4": {"Vzz_1e21_V_per_m2": 2.98, "asymmetry": 0.11}, "C5": {"Vzz_1e21_V_per_m2": -0.4, "asymmetry": 0.44}, "C6": {"Vzz_1e21_V_per_m2": 2.95, "asymmetry": 0.08}, "C7": {"Vzz_1e21_V_per_m2": 0.4, "asymmetry": 0.83}, "C8": {"Vzz_1e21_V_per_m2": 3.09, "asymmetry": 0.06}, "C9": {"Vzz_1e21_V_per_m2": 2.86, "asymmetry": 0.29}, "C10": {"Vzz_1e21_V_per_m2": 1.78, "asymmetry": 0.26}, "C11": {"Vzz_1e21_V_per_m2": 2.99, "asymmetry": 0.14}, "C12": {"Vzz_1e21_V_per_m2": 1.69, "asymmetry": 0.22}, "C13": {"Vzz_1e21_V_per_m2": 2.89, "asymmetry": 0.31}, "C14": {"Vzz_1e21_V_per_m2": 3.0, "asymmetry": 0.13}, "C15": {"Vzz_1e21_V_per_m2": 2.8, "asymmetry": 0.21}, "C16": {"Vzz_1e21_V_per_m2": 2.91, "asymmetry": 0.13}, "C17": {"Vzz_1e21_V_per_m2": 2.78, "asymmetry": 0.19}, "H1": {"Vzz_1e21_V_per_m2": 2.73, "asymmetry": 0.03, "isotope": "2H", "quadrupole_coupling_size_MHz": 0.189, "highest_NQR_line_MHz": 0.143}, "H2": {"Vzz_1e21_V_per_m2": 2.9, "asymmetry": 0.06, "isotope": "2H", "quadrupole_coupling_size_MHz": 0.2, "highest_NQR_line_MHz": 0.153}, "H3": {"Vzz_1e21_V_per_m2": 2.72, "asymmetry": 0.02, "isotope": "2H", "quadrupole_coupling_size_MHz": 0.188, "highest_NQR_line_MHz": 0.142}, "H4": {"Vzz_1e21_V_per_m2": 2.77, "asymmetry": 0.01, "isotope": "2H", "quadrupole_coupling_size_MHz": 0.191, "highest_NQR_line_MHz": 0.144}, "H5": {"Vzz_1e21_V_per_m2": 2.88, "asymmetry": 0.05, "isotope": "2H", "quadrupole_coupling_size_MHz": 0.199, "highest_NQR_line_MHz": 0.152}, "H6": {"Vzz_1e21_V_per_m2": 2.81, "asymmetry": 0.06, "isotope": "2H", "quadrupole_coupling_size_MHz": 0.194, "highest_NQR_line_MHz": 0.149}, "H7": {"Vzz_1e21_V_per_m2": 2.87, "asymmetry": 0.07, "isotope": "2H", "quadrupole_coupling_size_MHz": 0.198, "highest_NQR_line_MHz": 0.152}, "H8": {"Vzz_1e21_V_per_m2": 2.74, "asymmetry": 0.02, "isotope": "2H", "quadrupole_coupling_size_MHz": 0.189, "highest_NQR_line_MHz": 0.143}, "H9": {"Vzz_1e21_V_per_m2": 2.86, "asymmetry": 0.06, "isotope": "2H", "quadrupole_coupling_size_MHz": 0.198, "highest_NQR_line_MHz": 0.151}, "H10": {"Vzz_1e21_V_per_m2": 2.76, "asymmetry": 0.02, "isotope": "2H", "quadrupole_coupling_size_MHz": 0.191, "highest_NQR_line_MHz": 0.144}, "H11": {"Vzz_1e21_V_per_m2": 2.9, "asymmetry": 0.05, "isotope": "2H", "quadrupole_coupling_size_MHz": 0.2, "highest_NQR_line_MHz": 0.153}, "H12": {"Vzz_1e21_V_per_m2": 2.87, "asymmetry": 0.07, "isotope": "2H", "quadrupole_coupling_size_MHz": 0.198, "highest_NQR_line_MHz": 0.152}, "H13": {"Vzz_1e21_V_per_m2": 2.71, "asymmetry": 0.02, "isotope": "2H", "quadrupole_coupling_size_MHz": 0.187, "highest_NQR_line_MHz": 0.141}, "H14": {"Vzz_1e21_V_per_m2": 3.54, "asymmetry": 0.17, "isotope": "2H", "quadrupole_coupling_size_MHz": 0.245, "highest_NQR_line_MHz": 0.194}, "H15": {"Vzz_1e21_V_per_m2": 2.86, "asymmetry": 0.06, "isotope": "2H", "quadrupole_coupling_size_MHz": 0.198, "highest_NQR_line_MHz": 0.151}, "H16": {"Vzz_1e21_V_per_m2": 2.85, "asymmetry": 0.07, "isotope": "2H", "quadrupole_coupling_size_MHz": 0.197, "highest_NQR_line_MHz": 0.151}, "H17": {"Vzz_1e21_V_per_m2": 2.49, "asymmetry": 0.03, "isotope": "2H", "quadrupole_coupling_size_MHz": 0.172, "highest_NQR_line_MHz": 0.13}, "H18": {"Vzz_1e21_V_per_m2": 2.89, "asymmetry": 0.05, "isotope": "2H", "quadrupole_coupling_size_MHz": 0.2, "highest_NQR_line_MHz": 0.153}, "H19": {"Vzz_1e21_V_per_m2": 2.49, "asymmetry": 0.03, "isotope": "2H", "quadrupole_coupling_size_MHz": 0.172, "highest_NQR_line_MHz": 0.13}, "N": {"Vzz_1e21_V_per_m2": -10.4, "asymmetry": 0.14, "Vzz_axis": "at 69° to the line to its nearest atom, an H", "isotope": "14N", "quadrupole_coupling_size_MHz": 5.13, "highest_NQR_line_MHz": 4.02}}}, "ground_state": {"method": "r²SCAN+rVV10", "program": "dft", "energy_above_hull_meV_per_atom": 125, "magnetic_order": "none"}, "notes_on_the_results": {"notes": ["By Löwdin's projections, N's p orbital along the axis of Vzz holds 1.73 electrons, and the two across it 1.18 each on average. These counts move charge from anions to cations, so they compare only between sites with like neighbours, and to about 0.03 electron. In our tests such counts followed large changes of a gradient, but not always those of about 10%.", "Where the asymmetry is near 1, Vzz's sign and axis say little.", "The remaining notes are on the crystal's structure and ground state.", "Its volume ends 9% smaller than in the measured structure from which it began. The calculation leaves out thermal and zero-point expansion."]}, "run_times": {"this_property": ["r²SCAN+rVV10 single point with electric field gradients (74 atoms, 72 k-points): 25 s on 16 vCPUs (AMD EPYC).", "r²SCAN+rVV10 single point (74 atoms, 72 k-points): 41 s on 16 vCPUs (AMD EPYC).", "Together these used 18 vCPU-minutes."]}}